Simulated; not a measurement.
{"formula": "ZrAg2", "space_group": "Cmcm", "property": "plasma frequency and Fermi velocity", "method": {"name": "r²SCAN", "program": "The DFT code and BoltzTraP2 26.3.1", "known_error": "In our tests on 28 metals, its plasma frequencies missed the measured ones by 13% in the median and were mostly too high, most of all in the magnets Fe and FeSn, at 1.7 and 2.6 times the measured."}, "notes": ["BoltzTraP2 interpolated the bands from 165 irreducible k-points. The sums over the Fermi surface are at 300 K, without spin–orbit coupling. The plasma frequency is Drude's, unscreened. All electrons are taken to have one mean free path λ, which isn't calculated. Correlations that make electrons heavier are left out.", "These are the figures of the magnetic order that is given, and can change much with that order.", "The remaining notes are on the crystal's structure and ground state.", "r²SCAN can give a metal moments that are too large, or that the real one lacks, and can choose the wrong order."], "caution": "The crystal's structure or ground state is in some doubt; see the notes after the results.", "values": {"plasma_frequency_eV": 3.15, "rms_fermi_velocity_1e5_m_per_s": 5.08, "resistivity_times_mean_free_path_1e-16_ohm_m2": 25.8, "lowest_plasma_frequency_eV": 2.34, "highest_plasma_frequency_eV": 4.12, "resistivity_times_mean_free_path_along_best_axis_1e-16_ohm_m2": 15.8, "resistivity_times_mean_free_path_along_worst_axis_1e-16_ohm_m2": 44.2}, "structure": {"cell": {"a": 8.955, "b": 5.091, "c": 4.952}, "sites": [["Zr", "4c", 0, 0.2035, 0.25], ["Ag", "8g", 0.1716, 0.6925, 0.25]], "relaxed_in": "r²SCAN", "starting_structure": "a calculated one from the Alexandria database"}, "ground_state": {"method": "r²SCAN", "program": "dft", "energy_above_hull_meV_per_atom": 27, "magnetic_order": "antiferromagnetic"}, "notes_on_the_results": {"notes": ["The plasma frequency is 4.12 eV along c, 2.72 along b and 2.34 along a, with a root mean square of 3.15. On their own k-mesh, these sums have 0.28 states per eV and atom at the Fermi level.", "The resistivity times λ is 15.8 × 10⁻¹⁶ Ω m² along c, 32.9 along b and 44.2 along a, with a harmonic mean of 25.8.", "The remaining notes are on the crystal's structure and ground state.", "Another structure of this formula, one from Alexandria in space group P6/mmm, lies 7 meV per atom below the crystal."]}, "run_times": {"this_property": ["r²SCAN single point with band energies, 3 runs (12 atoms, 400 k-points, spin-polarised): from 13 s (bands at 72 k-points) to 42 s (bands at 320 k-points) on 16 vCPUs (AMD EPYC), summing to 73 s.", "BoltzTraP2, band interpolation and Boltzmann transport, 2 runs (12 atoms): 4 s (14 bands, 72 irreducible k-points) and 4 s (12 bands, 165 irreducible k-points) on 4 vCPUs (AMD EPYC).", "Together these used 20 vCPU-minutes."]}}